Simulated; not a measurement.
{"formula": "Ca2Pd4AgGa3", "space_group": "P-4m2", "property": "relaxed structure and formation energy", "method": {"name": "r²SCAN", "program": "dft", "known_error": "On alloys and other crystals with few anions or none in our tests, it missed measured formation enthalpies by 0.05 eV per atom and volumes by 1.5% on average. Its competing phases and elements may have used any of our builds. Put on one zero, their energies agreed within 0.13 meV per atom in nine of ten, but about one magnetic run in fifty ended in another state."}, "notes": ["A learned potential took the relaxation's first steps, and DFT finished it. No distortion of lower symmetry was looked for, except any that an order of spins or orbitals brings, so the crystal may be unstable against one.", "The hull is built from a list of measured and predicted phases of these elements, in the same method. Most of those were relaxed by a learned potential and then loosely by DFT, which in a few left the potential's cell as it was.", "In our tests the cohesive energies of 22 transition metals missed by 0.4 eV per atom on average, and a compound carries its elements' errors in proportion.", "The states at the Fermi level are averaged over about 0.1 eV.", "A label such as Pd1 counts that element's sites, in the structure's order.", "The formation energy is relative to fcc Ca, fcc Pd (ferromagnetic in r²SCAN, unlike the real metal; the moments lower that metal by about 10 meV per Pd atom), fcc Ag and α-Ga.", "Our list of phases has no other structure of this formula, so none was compared."], "values": {"formation_energy_eV_per_atom": -0.671, "energy_above_hull_meV_per_atom": 59, "cohesive_energy_eV_per_atom": 3.87, "band_gap_eV": 0.0, "states_at_fermi_level_per_eV_per_atom": 0.37, "unenhanced_sommerfeld_coefficient_mJ_per_K2_per_mol_of_atoms": 0.86, "density_g_per_cm3": 7.21, "volume_Å3_per_atom": 18.94, "magnetic_order": "none", "dimensions_of_bonding": 3, "is_polar": false, "nearest_neighbours_Å": {"Pd–Ga": 2.45, "Pd–Ag": 2.68, "Ca–Pd": 3.08}, "neighbours": {"Ca": "8 Pd (4 at 3.08 and 4 at 3.53 Å), 6 Ga (4 at 3.23 and 2 at 3.43 Å) and 2 Ag at 3.43 Å", "Pd1 and Pd2": "4 Ga at 2.51 Å, 4 Pd at 2.91 Å and 4 Ca at 3.53 Å [distorted cuboctahedron]", "Pd3": "3 Ga (1 at 2.45 and 2 at 2.68 Å), 2 Ag at 2.68 Å and 4 Ca at 3.08 Å", "Ag": "4 Pd at 2.68 Å, 4 Ga at 2.91 Å and 4 Ca at 3.43 Å [distorted cuboctahedron]", "Ga1": "4 Pd at 2.68 Å, 4 Ag at 2.91 Å and 4 Ca at 3.43 Å [distorted cuboctahedron]", "Ga2": "5 Pd (1 at 2.45 and 4 at 2.51 Å) and 4 Ca at 3.23 Å"}, "lowest_mixture_of_other_formulas": [{"formula": "CaPd3Ga2", "space_group": "Imma", "share_of_atoms": 0.753, "formation_energy_eV_per_atom": -0.818, "structure_is_from": "our own calculations"}, {"formula": "CaAgGa", "space_group": "Imm2", "share_of_atoms": 0.094, "formation_energy_eV_per_atom": -0.464, "structure_is_by_analogy": true}, {"formula": "Ca2Ag7", "space_group": "Cmcm", "share_of_atoms": 0.088, "formation_energy_eV_per_atom": -0.218, "structure_is_from": "the Materials Project"}, {"formula": "Ca4Pd4Ga3", "space_group": "C2/c", "share_of_atoms": 0.065, "formation_energy_eV_per_atom": -0.79, "structure_is_by_analogy": true}], "energy_above_that_mixture_meV_per_atom": 59}, "structure": {"cell": {"a": 4.109, "c": 11.219}, "sites": [["Ca", "2g", 0, 0.5, 0.2554], ["Pd", "1a", 0, 0, 0], ["Pd", "1b", 0.5, 0.5, 0], ["Pd", "2g", 0, 0.5, 0.6533], ["Ag", "1c", 0.5, 0.5, 0.5], ["Ga", "1d", 0, 0, 0.5], ["Ga", "2g", 0, 0.5, 0.8713]], "relaxed_in": "r²SCAN", "before_relaxation": {"source": "a calculated one from the Alexandria database", "space_group": "P-4m2", "cell": {"a": 4.199, "c": 11.095}, "sites": [["Ca", "2g", 0, 0.5, 0.254], ["Pd", "1a", 0, 0, 0], ["Pd", "1b", 0.5, 0.5, 0], ["Pd", "2g", 0, 0.5, 0.6523], ["Ag", "1c", 0.5, 0.5, 0.5], ["Ga", "1d", 0, 0, 0.5], ["Ga", "2g", 0, 0.5, 0.8731]]}}, "notes_on_the_results": {"notes": ["No lower state came from starting with parallel spins."]}, "run_times": {"relaxation_and_ground_state": ["The learned potential PET-MAD, first guess at the structure, which DFT may not use (10 atoms): 11 s on 4 vCPUs (AMD EPYC).", "r²SCAN single point, 5 runs (10 atoms): from 11 s (196 k-points, light settings) to 26 s (432 k-points) on 4 vCPUs (AMD EPYC), summing to 96 s.", "r²SCAN relaxation (10 atoms, 196 k-points, 6 steps): 37 s on 4 vCPUs (AMD EPYC).", "r²SCAN single point with band energies (10 atoms, 256 k-points, bands at 115 k-points): 14 s on 16 vCPUs (AMD EPYC).", "Together these used 13 vCPU-minutes."]}}